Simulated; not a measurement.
{"formula": "LaHfTaO6", "space_group": "P-31c", "property": "Seebeck coefficient against doping and temperature", "of": {"carriers": "electrons"}, "method": {"name": "Boltzmann equation at a constant relaxation time, on HSE06's bands with spin–orbit coupling", "program": "The DFT code and BoltzTraP2 26.3.1", "known_error": "In our only tests with gaps over 1 eV in r²SCAN, on three oxides and TiCoSb, whose gaps reach 2.2 eV, it fell short of all 14 measured coefficients, typically by a third. Our tests had bands that were fitted to HSE06's levels at fewer k-points. Our checks add no k-points between the lines that a note describes, so a value can occasionally be off by several times what they show, above all where many bands cross near an edge, as in a supercell."}, "notes": ["Each mass is that of one parabolic band with as many electrons and the same conductivity or Seebeck coefficient.", "The values without an axis are for grains of all orientations side by side.", "While one sign of carrier conducts, the coefficient depends on how the relaxation time changes with energy, and not on its length. The second set of values has scattering in proportion to the density of states, which in doped crystals missed measurements by more, nearly always falling short, and sometimes had the wrong sign.", "Doping only moves the Fermi level in the static crystal's bands, which is crude at 10²¹ per cm³. Phonon drag and polarons are left out, and whether the crystal can be so doped or so heated isn't calculated.", "The remaining notes are on the crystal's structure and ground state.", "In a wide-gap oxide of Ti, V, Nb, Ta, Mo or W, the gap in r²SCAN is typically 0 to 15% below the measured edge of absorption, by our tests."], "caution": "Some of these results are doubtful; see the notes after them.", "structure": {"cell": {"a": 5.393, "c": 10.236}, "sites": [["La", "2b", 0, 0, 0], ["Hf", "2c", "1/3", "2/3", 0.25], ["Ta", "2d", "2/3", "1/3", 0.25], ["O", "12i", 0.0122, 0.3745, 0.6424]], "relaxed_in": "r²SCAN", "starting_structure": "a calculated one from the Alexandria database"}, "values": {"net_doping_per_cm3": [1e+18, 1e+19, 1e+20, 1e+21], "seebeck_coefficient_microvolt_per_K": {"300 K": [-729, -531, -335, -154], "600 K": [-802, -604, -406, -210], "900 K": [-836, -637, -439, -241]}, "seebeck_coefficient_with_scattering_by_density_of_states_microvolt_per_K": {"300 K": [-640, -442, -250, -100], "600 K": [-752, -554, -357, -170], "900 K": [-802, -604, -406, -211]}, "seebeck_coefficient_by_axis_microvolt_per_K": {"a": {"300 K": [-738, -540, -344, -163], "600 K": [-811, -612, -414, -218], "900 K": [-842, -644, -445, -247]}, "c": {"300 K": [-697, -499, -303, -116], "600 K": [-759, -560, -362, -162], "900 K": [-795, -596, -398, -199]}}, "conductivity_over_relaxation_time_1e18_per_ohm_m_s": {"300 K": [0.0093, 0.092, 0.9, 7.6], "600 K": [0.0061, 0.061, 0.61, 5.6], "900 K": [0.0046, 0.046, 0.45, 4.3]}, "conductivity_over_relaxation_time_by_axis_1e18_per_ohm_m_s": {"a": {"300 K": [0.011, 0.11, 1.1, 9.3], "600 K": [0.0077, 0.077, 0.77, 7.2], "900 K": [0.006, 0.06, 0.59, 5.7]}, "c": {"300 K": [0.006, 0.06, 0.58, 4.3], "600 K": [0.0029, 0.029, 0.29, 2.4], "900 K": [0.0018, 0.018, 0.17, 1.5]}}, "fermi_level_above_the_conduction_band_bottom_eV": {"300 K": [-0.15, -0.09, -0.03, 0.04], "600 K": [-0.38, -0.26, -0.14, -0.01], "900 K": [-0.61, -0.43, -0.26, -0.07]}, "conductivity_mass_in_electron_masses": {"300 K": [3.0, 3.1, 3.1, 3.7], "600 K": [4.6, 4.6, 4.6, 5.0], "900 K": [6.2, 6.2, 6.2, 6.6]}, "seebeck_mass_in_electron_masses": {"300 K": [6.2, 6.2, 6.3, 6.4], "600 K": [5.5, 5.5, 5.5, 5.2], "900 K": [4.7, 4.7, 4.7, 4.5]}, "highest_power_factor_over_relaxation_time_1e10_W_per_m_K2_s": {"300 K": 18, "600 K": 25, "900 K": 25}, "doping_at_that_power_factor_per_cm3": {"300 K": 8e+20, "600 K": 1e+21, "900 K": 1e+21}, "seebeck_coefficient_at_that_power_factor_microvolt_per_K": {"300 K": -171, "600 K": -210, "900 K": -241}, "gap_of_these_bands_eV": 5.98}, "ground_state": {"method": "r²SCAN", "program": "dft", "energy_above_hull_meV_per_atom": 49, "magnetic_order": "none"}, "notes_on_the_results": {"notes": ["HSE06's levels were calculated at every k-point. A rough fit to them, from r²SCAN's bands, served only to choose the first of those k-points.", "The bands have a gap of 5.98 eV, against a gap of 4.82 eV in r²SCAN with spin–orbit coupling. HSE06 places f bands only roughly, so these results would be unreliable if the narrow f bands of La lay near a band edge, which this calculation doesn't tell.", "Within 0.3 eV of their bottom, the conduction bands have minima at M (3 valleys), at a point near k = (0.33, 0.33, 0.03) (2 valleys, 0.02 eV higher), at a point near k = (0.67, −0.33, 0.11) (2 valleys, 0.05 eV higher), at a point near k = (0.33, 0.33, 0.36) (2 valleys, 0.13 eV higher) and further off at other points. Here k is in the reciprocal axes of the conventional cell. Valleys with a barrier of under 15 meV between them count as one. Where two bands cross, the interpolation can make the crossing look like a valley.", "The sums count the calculated bands' states within 1.2 eV of the band edges, with BoltzTraP2's limit on the Fermi function's argument (fd._FD_XMAX) set to 60. For the second set, our script finds the mean squared velocity at each energy in bins of 0.005 meV, on up to eight randomly shifted k-meshes.", "BoltzTraP2 interpolated the bands from 223 k-points that symmetry leaves distinct, and misses further points near the edges by about 1 meV. The crystal's lattice planes lie up to 10.2 Å apart, so each k-point near a band edge was put on a line of 16 across the zone, at right angles to those planes. As a check, the sums were repeated with lines of half as many, and with a Fourier series that is smoother from one line to the next, each time with other random shifts. That changes the given tables of Seebeck coefficients and conductivities by 2% or less, with a coefficient's size taken as at least 86 μV/K and at most 500.", "The highest power factor is sought among the dopings of 10¹⁷ to 10²¹ per cm³ that give the coefficient the carriers' own sign, and leave the Fermi level within 0.5 eV of the gap. At 600 and 900 K it is still rising at one of those limits."]}, "run_times": {"this_property": ["r²SCAN+SOC single point with band energies, 4 runs (18 atoms, 48 k-points): from 9 s (bands at 6 k-points) to 25 s (bands at 45 k-points) on 16 vCPUs (AMD EPYC), summing to 67 s.", "Gaussian-process model of a hybrid's correction to the bands, 4 runs: 1 to 2 s each on 4 vCPUs (AMD EPYC), summing to 7 s.", "HSE06+SOC single point with band energies, 4 runs (18 atoms, 18 k-points, light settings): from 79 s (bands at 9 k-points) to 2.3 min (bands at 12 k-points) on 32 vCPUs, summing to 7.7 min.", "HSE06+SOC single point with band energies, 5 runs (18 atoms, 18 k-points, light settings): from 3.6 min (bands at 47 k-points) to 18 min (bands at 57 k-points) on 32 vCPUs (Intel Xeon), summing to 45 min.", "BoltzTraP2, band interpolation and Boltzmann transport, 3 runs (18 atoms, 20 bands): from 28 s to 30 s (both of those: 223 irreducible k-points) on 4 vCPUs (Intel Xeon), summing to 86 s.", "BoltzTraP2, band interpolation and search for valleys (18 atoms, 20 bands, 83 irreducible k-points): 2 s on 4 vCPUs (Intel Xeon).", "Together these used 28 vCPU-hours."]}}